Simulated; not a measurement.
{"formula": "FeCmO3", "space_group": "Pnma", "property": "refractive index and optical absorption", "method": {"name": "r²SCAN+U by independent particles, moved to HSE06's gap, without excitons, local fields, phonons or spin–orbit coupling", "program": "dft", "known_error": "We have no test on magnets, and in our tests on 54 other crystals with direct gaps over 1.2 eV, it missed the refractive index measured below the gap by 3% on average."}, "notes": ["Spin–orbit coupling, which is left out, narrows the band gap by an estimated 0.43 eV, and may move the onsets by as much.", "The onsets share the error of HSE06's gap. We have no test on such magnets, and in our tests on four magnetic dioxides of actinides HSE06 missed the measured gap by 0.3 eV on average.", "Coordinates of k are in the reciprocal axes of the conventional cell.", "The remaining notes are on the crystal's structure and ground state.", "Nearly all the compounds of Cm from which the hull is built are copies of like elements' compounds, so a missing competing phase is likelier than usual.", "In our tests on oxides, the gap in r²SCAN with a U missed measured ones by 0.5 eV on average, and was about as often too wide as too narrow.", "With spin–orbit coupling a gap in r²SCAN+U is usually too narrow, so it needn't be nearer the real one than the gap without.", "r²SCAN+U can choose the wrong magnetic order, or give one to a crystal that really has none."], "values": {"refractive_index_at_long_wavelengths": 2.29, "electronic_permittivity": 5.26, "refractive_index_at_589_nm": 2.39, "refractive_index_at_589_nm_by_polarisation": {"along a": 2.4, "along b": 2.37, "along c": 2.39}, "birefringence_at_long_wavelengths": 0.029, "birefringence_at_589_nm": 0.035, "abbe_number": 18, "onset_of_direct_absorption_at_1_per_μm_eV": 3.67, "onset_above_band_gap_eV": 0.01, "onset_of_direct_absorption_at_10_per_μm_eV": 3.79, "direct_absorption_at_589_nm_per_μm": 0, "efficiency_of_an_ideal_solar_cell_0.5_μm_thick_by_direct_absorption_percent": 0.6}, "structure": {"cell": {"a": 5.629, "b": 7.763, "c": 5.42}, "sites": [["Fe", "4a", 0, 0, 0], ["Cm", "4c", 0.0571, 0.25, 0.4854], ["O", "4c", 0.4718, 0.25, 0.595], ["O", "8d", 0.2032, 0.55, 0.7023]], "relaxed_in": "r²SCAN+U (U = 2.5 eV on Fe)", "starting_structure": "a guess, made by putting other elements into another crystal's structure, with its cell estimated from like compounds, by learned potentials and a fit to DFT's volumes"}, "ground_state": {"method": "r²SCAN+U", "program": "dft", "energy_above_hull_meV_per_atom": 0, "magnetic_order": "antiferromagnetic"}, "notes_on_the_results": {"notes": ["Every transition is moved up by 1.09 eV, which makes the least direct gap 3.66 eV, as in HSE06. That is also its band gap.", "The transition across r²SCAN+U's least direct gap, at the zone-boundary point k = (0, 0.5, 0.5), is weak: its Kane energy 2|p|²/m is 0.40 eV, as a mean over polarisations (0.90 along a, 0.28 along b and 0.02 along c). That is summed over the 2 transitions within about 0.03 eV of the lowest. The first transition at that point whose mean Kane energy is 1 eV or more lies 1.32 eV higher.", "The polarisations' onsets lie close together: their spread, from where one reaches 1 per μm to where all do, is 0.08 eV.", "Up to 11 eV, the mean ε₂, smoothed by 0.1 eV, has peaks of 3.9 at 4.1 eV, 5.7 at 5.1 eV, 5.5 at 7.8 eV and 5.1 at 10.3 eV.", "In a magnet one shift for all transitions is crude, and those within an ion's own shell, which colour many such crystals, are missing. Its magnetic order, with its orbitals, has less symmetry than the given structure, and so adds to any difference between polarisations. Domains, or warmth, would average that part out. If p, d or f levels of Cm form a band edge, spin–orbit coupling mixes them, which can brighten a weak or forbidden transition, though not one that parity forbids. r²SCAN+U misplaces the f levels of Cm, so the transitions from or to them are unreliable."]}, "run_times": {"this_property": ["HSE06 single point with band energies (20 atoms, 36 k-points, bands at 9 k-points, spin-polarised): 11 min on 16 vCPUs (Intel Xeon).", "r²SCAN+U single point with independent-particle optics, 2 runs (20 atoms, 180 k-points, spin-polarised): 2.7 min (1 k-point for the optics, 99 empty bands) and 57 min (123 empty bands, k·p interpolation between the k-points) on 16 vCPUs (Intel Xeon).", "Together these used 19 vCPU-hours."]}}